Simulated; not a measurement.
{"formula": "RbKNaCl3", "space_group": "P2_1/m", "property": "effective masses", "method": {"name": "r²SCAN+rVV10 without spin–orbit coupling or phonons, as the bare bands' conductivity masses, averaged over each edge's carriers at 300 K", "program": "The DFT code and BoltzTraP2 26.3.1", "known_error": "In our tests against HSE06 with spin–orbit coupling, r²SCAN's mean masses were 8% off for the electrons of 12 semiconductors and 13% off for the holes of nine, which were mostly too light."}, "notes": ["A carrier's mass is the harmonic mean over directions.", "The distance to the next band is the least at one k-point, among the states within 0.1 eV of the edge.", "Values are capped at 50 mₑ. A heavier mass is only rough, and the interpolation's noise can make it far too light.", "The remaining notes are on the crystal's structure and ground state.", "The gap of a halide in r²SCAN+rVV10 is typically 25 to 35% too narrow, by our tests."], "values": {"electron_mass_mₑ": 0.45, "electron_masses_by_direction_mₑ": {"along b": 0.44, "at 17° from c": 0.45, "at 17° from the normal to the bc plane": 0.46}, "electron_density_of_states_mass_mₑ": 0.44, "effective_density_of_conduction_states_at_300_K_per_cm3": 7.4e+18, "conduction_bottom_at": "Γ", "distance_to_the_next_conduction_band_eV": 1.0, "hole_mass_mₑ": 2.1, "hole_masses_by_direction_mₑ": {"along a": 0.72, "along b": 36, "normal to the ab plane": "over 50"}, "hole_density_of_states_mass_mₑ": 6.3, "effective_density_of_valence_states_at_300_K_per_cm3": 4e+20, "valence_top_at": "Γ", "distance_to_the_next_valence_band_eV": 0.0}, "structure": {"cell": {"a": 7.548, "b": 4.301, "c": 11.065, "beta": 102.27}, "sites": [["Rb", "2e", 0.1511, 0.25, 0.183], ["K", "2e", 0.7373, 0.25, 0.4486], ["Na", "2e", 0.3726, 0.25, 0.8601], ["Cl", "2e", 0.0603, 0.25, 0.6755], ["Cl", "2e", 0.5464, 0.25, 0.6697], ["Cl", "2e", 0.7231, 0.25, 0.0182]], "relaxed_in": "r²SCAN+rVV10", "starting_structure": "a calculated one from the Alexandria database"}, "ground_state": {"method": "r²SCAN+rVV10", "program": "dft", "energy_above_hull_meV_per_atom": 30, "magnetic_order": "none"}, "notes_on_the_results": {"notes": ["Holes, whose edge lies at Γ: 0.72 mₑ along a, 36.1 along b and 150 normal to the ab plane, with a harmonic mean of 2.10. Their density-of-states mass, with all bands and valleys, is 6.35 mₑ. At the edge's own wavevector, the next band lies 0.04 eV lower. Among the states within 0.1 eV of the edge, that vertical distance falls to zero."]}, "run_times": {"this_property": ["r²SCAN+rVV10 single point with band energies, 5 runs (12 atoms, 30 k-points): from 9 s (bands at 48 k-points) to 20 s (bands at 320 k-points) on 16 vCPUs, summing to 71 s.", "r²SCAN+rVV10 single point with band energies (12 atoms, 30 k-points, bands at 5 k-points): 11 s on 4 vCPUs (Intel Xeon).", "BoltzTraP2, band interpolation and Boltzmann transport (12 atoms, 9 bands, 563 irreducible k-points): 16 s on 4 vCPUs (AMD EPYC).", "Together these used 21 vCPU-minutes."]}}